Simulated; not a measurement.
{"formula": "Ag2MnGeS4", "space_group": "I-4", "property": "Raman spectrum", "method": {"name": "harmonic modes at Γ, from force constants by displacements in r²SCAN, and Born charges and Raman tensors by perturbation theory in PBEsol, with Placzek's formula for a powder's areas at 532 nm and 300 K, off resonance", "program": "The DFT code, with our own scripts for the modes, their symmetries and their areas", "known_error": "In our tests on 11 magnets with a gap, ten of them with a U, half of 62 measured Raman lines were met within 1.2%, and nine in ten within 3.8%."}, "notes": ["Strongest means of largest area. Widths aren't calculated, and a narrow line may stand taller.", "At third order the DFT code takes a magnet only in a GGA without a U, whose gap is usually far too narrow, and the response may then be several times too large. So the lines' areas, the permittivity and any longitudinal frequency are unsettled, and nothing that rests on them counts as a value.", "Only a few kinds of bond are examined in naming a mode's motion, so it may also stretch others.", "Scattering by magnons is left out.", "The remaining notes are on the crystal's structure and ground state.", "r²SCAN can choose the wrong magnetic order, or give one to a crystal that really has none."], "caution": "Some of these results are doubtful; see the notes after them.", "values": {"lines_allowed_by_symmetry": 15, "strongest_line_cm-1": null, "strongest_line_percent_of_area": null, "strongest_line_efficiency_1e-9_per_cm_per_sr": null, "total_efficiency_1e-9_per_cm_per_sr": null, "lines": [{"frequency_cm-1": 29, "symmetry": "E", "area_percent_of_strongest": null, "kinetic_energy_and_motion": "Ag 79%"}, {"frequency_cm-1": 54, "symmetry": "B", "area_percent_of_strongest": null, "kinetic_energy_and_motion": "Ag 88%"}, {"frequency_cm-1": 64, "symmetry": "B", "area_percent_of_strongest": null, "kinetic_energy_and_motion": "Ag 50%, Mn 26%"}, {"frequency_cm-1": 91, "symmetry": "E", "area_percent_of_strongest": null, "kinetic_energy_and_motion": "Ag 42%, Mn 26%, Ge 16%"}, {"frequency_cm-1": 148, "symmetry": "E", "area_percent_of_strongest": null, "kinetic_energy_and_motion": "Mn 28%, Ge 26%, S 26%"}, {"frequency_cm-1": 180, "symmetry": "B", "area_percent_of_strongest": null, "kinetic_energy_and_motion": "Mn 43%, S 25%, Ge 22%"}, {"frequency_cm-1": 213, "symmetry": "B", "area_percent_of_strongest": null, "kinetic_energy_and_motion": "S 79%, Ge 15%"}, {"frequency_cm-1": 217, "symmetry": "E", "area_percent_of_strongest": null, "kinetic_energy_and_motion": "S 82%"}, {"frequency_cm-1": 238, "symmetry": "A", "area_percent_of_strongest": null, "kinetic_energy_and_motion": "S 100%"}, {"frequency_cm-1": 257, "symmetry": "A", "area_percent_of_strongest": null, "kinetic_energy_and_motion": "S 100%"}, {"frequency_cm-1": 285, "symmetry": "E", "area_percent_of_strongest": null, "kinetic_energy_and_motion": "S 64%, Mn 27%"}, {"frequency_cm-1": 305, "symmetry": "B", "area_percent_of_strongest": null, "kinetic_energy_and_motion": "S 78%, Mn 19%"}, {"frequency_cm-1": 350, "symmetry": "A", "area_percent_of_strongest": null, "kinetic_energy_and_motion": "S 100%; stretches Ge–S"}, {"frequency_cm-1": 367, "symmetry": "E", "area_percent_of_strongest": null, "kinetic_energy_and_motion": "S 72%, Ge 27%; stretches Ge–S"}, {"frequency_cm-1": 368, "symmetry": "B", "area_percent_of_strongest": null, "kinetic_energy_and_motion": "S 72%, Ge 28%; stretches Ge–S"}], "optical_modes_by_where_symmetry_allows_them": {"Raman": "3A", "Raman and infrared": "6B + 6E"}, "mean_electronic_permittivity_in_PBEsol": null}, "structure": {"cell": {"a": 5.735, "c": 10.742}, "sites": [["Ag", "2a", 0, 0, 0], ["Ag", "2c", 0, 0.5, 0.25], ["Mn", "2b", 0, 0, 0.5], ["Ge", "2d", 0, 0.5, 0.75], ["S", "8g", 0.2147, 0.2654, 0.6301]], "relaxed_in": "r²SCAN", "starting_structure": "a calculated one, made by putting other elements into a structure from the Materials Project or the Crystallography Open Database and relaxing it with the learned potential PET-OMat"}, "ground_state": {"method": "r²SCAN", "program": "dft", "energy_above_hull_meV_per_atom": 0, "magnetic_order": "antiferromagnetic"}, "notes_on_the_results": {"notes": ["Its lines under 50 cm⁻¹ aren't counted among the strongest, in the shares or in the efficiencies. They lie close to the laser's own line, and their areas go nearly as the inverse square of an unsure frequency. As calculated, and in percent of the strongest line above 50 cm⁻¹, the area is 2 at 29 cm⁻¹.", "By the unsettled areas, the line of largest area above 50 cm⁻¹, at 350 cm⁻¹ and of symmetry A, has an efficiency of 22703 × 10⁻⁹ per cm and steradian, and 68% of the area of all the transverse lines above 50 cm⁻¹. Together, they have 33282 × 10⁻⁹ per cm and steradian.", "In the vibration at 350 cm⁻¹, with the largest move of an atom taken as 0.1 Å, the first-order changes of length include +0.10 Å for Ge–S (2.23 Å long), −0.05 Å for Mn–S (2.41 Å long) and −0.03 Å for Ag–S (2.54 to 2.58 Å long).", "With a least direct gap of only 0.98 eV in PBEsol, the Raman strengths are rough, and in our test a gap of 1.2 eV gave ZnO the wrong strongest line. They grow fast as a gap narrows, so any error in the gap shows in them, and a laser of 2.33 eV that is near the real gap, or above it, gives other strengths, by resonance.", "Polar modes are given at their transverse frequencies, with only the Raman area that is scattered within about 15 cm⁻¹ of those. Their longitudinal and oblique waves scatter at other frequencies, up to 391 cm⁻¹, and are left out of the lines, the total and the shares.", "A separate calculation of its harmonic spectrum, by frozen waves, found no imaginary mode at its own wavevectors.", "The remaining notes are on the crystal's structure and ground state.", "Without a U, the gap in r²SCAN of a compound with moments on an open d shell can be several times too narrow."]}, "run_times": {"this_property": ["r²SCAN finite-difference Γ-point phonons with their ground state (16 atoms, 75 k-points, spin-polarised): 6.4 min on 16 vCPUs (AMD EPYC).", "PBEsol single point, 3 runs (16 atoms, spin-polarised): from 16 s (36 k-points) to 47 s (75 k-points) on 4 vCPUs (Intel Xeon), summing to 1.8 min.", "PBEsol DFPT Raman tensors and χ⁽²⁾ with their ground state (16 atoms, 48 k-points, 600-point k-mesh for the field's response in a reduced basis, spin-polarised): 61 min on 16 vCPUs (AMD EPYC).", "PBEsol DFPT permittivity and Born charges with their ground state (16 atoms, 75 k-points, further k-points of its own for the field's response, spin-polarised): 2.6 min on 16 vCPUs (Intel Xeon).", "PBEsol single point with band energies, 3 runs (16 atoms, 128 k-points, spin-polarised): from 16 s (bands at 18 k-points) to 54 s (bands at 83 k-points) on 16 vCPUs, summing to 94 s.", "Together these used 19 vCPU-hours."]}}